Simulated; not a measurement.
{"formula": "C15H13ClN4O", "space_group": "P-1", "property": "Bader charges", "method": {"name": "r²SCAN+rVV10, with Bader's analysis of the density", "program": "our DFT code", "known_error": "In our tests on over 100 crystals, our DFT code's and VASP's mean charges of an element differed by 0.01 e in the median, and by about 0.3 e at most, in perchlorates, where our DFT code's match a calculation with all the electrons."}, "notes": ["Sites are numbered by element in the order of the structure's list, and are given only where an element's atoms differ by 0.05 e or more.", "A Bader charge is not an oxidation state: in a salt it's usually smaller, and in an alloy it also counts how the atoms share the space.", "Our own script averages the atoms' charges, and gives any maximum of the density on a bond between two like atoms of a non-metal or metalloid to those atoms.", "The remaining notes are on the crystal's structure and ground state.", "In a crystal of molecules, the gap in r²SCAN+rVV10 was typically 35 to 45% narrower than by G₀W₀ in our tests."], "structure": {"cell": {"a": 7.029, "b": 7.342, "c": 14.095, "alpha": 88.55, "beta": 78.74, "gamma": 71.33}, "sites": [["C", "2i", 0.0011, 0.1709, 0.127], ["C", "2i", 0.0286, 0.0522, 0.205], ["C", "2i", 0.0703, 0.329, 0.1192], ["C", "2i", 0.1301, 0.0927, 0.2728], ["C", "2i", 0.1675, 0.3707, 0.189], ["C", "2i", 0.2009, 0.2492, 0.2658], ["C", "2i", 0.2313, 0.518, 0.5178], ["C", "2i", 0.2323, 0.547, 0.1835], ["C", "2i", 0.2322, 0.3327, 0.5422], ["C", "2i", 0.2825, 0.6291, 0.5805], ["C", "2i", 0.2839, 0.2596, 0.6284], ["C", "2i", 0.3338, 0.5576, 0.6676], ["C", "2i", 0.3341, 0.372, 0.6925], ["C", "2i", 0.3825, 0.2872, 0.783], ["C", "2i", 0.5007, 0.2211, 0.9209], ["H", "2i", 0.0342, 0.065, 0.7861], ["H", "2i", 0.0462, 0.4237, 0.0593], ["H", "2i", 0.0788, 0.8583, 0.9264], ["H", "2i", 0.1614, 0.6436, 0.1304], ["H", "2i", 0.1928, 0.5741, 0.4497], ["H", "2i", 0.1829, 0.6243, 0.2539], ["H", "2i", 0.1933, 0.2441, 0.4936], ["H", "2i", 0.2838, 0.7728, 0.5615], ["H", "2i", 0.2777, 0.279, 0.3203], ["H", "2i", 0.2877, 0.1146, 0.647], ["H", "2i", 0.3716, 0.6451, 0.7167], ["H", "2i", 0.4107, -0.0302, 0.9348], ["H", "2i", 0.5104, 0.4158, 0.0939], ["O", "2i", 0.4184, 0.7706, 0.009], ["N", "2i", 0.3457, 0.1293, 0.8134], ["N", "2i", 0.4167, 0.0913, 0.8977], ["N", "2i", 0.4577, 0.4897, 0.1593], ["N", "2i", 0.4752, 0.3504, 0.8474], ["Cl", "2i", 0.1598, 0.9484, 0.3724]], "relaxed_in": "r²SCAN+rVV10", "starting_structure": "a measured one from the Crystallography Open Database"}, "values": {"mean_charges_e": {"C": 0.21, "H": 0.13, "O": -1.28, "N": -0.82, "Cl": -0.27}, "charges_of_unlike_sites_e": {"C1": -0.02, "C2": 0.01, "C3": -0.03, "C4": 0.03, "C5": 0.0, "C6": 0.02, "C7": -0.03, "C8": 0.34, "C9": -0.04, "C10": -0.02, "C11": -0.03, "C12": -0.02, "C13": 0.0, "C14": 1.05, "C15": 1.92, "H1": 0.1, "H2": 0.03, "H3": 0.07, "H4": 0.03, "H5": 0.05, "H6": 0.04, "H7": 0.06, "H8": 0.05, "H9": 0.07, "H10": 0.07, "H11": 0.1, "H12": 0.54, "H13": 0.46, "N1": -0.74, "N2": -0.91, "N3": -0.68, "N4": -0.93}, "mean_basin_volumes_Å3": {"C": 9.9, "H": 6.2, "O": 17.6, "N": 13.1, "Cl": 29.9}}, "ground_state": {"method": "r²SCAN+rVV10", "program": "our DFT code", "energy_above_hull_meV_per_atom": 275, "magnetic_order": "none"}, "notes_on_the_results": {"notes": ["The basins leave out 3% of the cell, where the density is under 0.001 electrons per bohr³.", "The remaining notes are on the crystal's structure and ground state.", "Its volume ends 6% smaller than in the measured structure from which it began. The calculation leaves out thermal and zero-point expansion."]}, "run_times": {"this_property": ["Our DFT code, r²SCAN+rVV10 single point with Bader charges (68 atoms, 60 k-points): 49 s on 16 vCPUs (AMD EPYC)."]}}